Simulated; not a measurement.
{"formula": "Cs2CePaSe4", "space_group": "P2/m", "property": "band gap", "method": {"name": "HSE06, without phonons or spin–orbit coupling", "program": "dft", "known_error": "In our tests HSE06 left no gap in two magnets that are measured to have one of about 1 eV or more."}, "notes": ["The calculation keeps the crystal's symmetry, so it could miss a gap that needs orbitals or charges to order, or atoms to pair.", "The remaining notes are on the crystal's structure and ground state.", "Few compounds of Pa have been made, so a missing competing phase is likelier than usual.", "r²SCAN leaves the 4f electron of trivalent Ce at the Fermi level, which can make an insulator a metal. A partly filled 4f shell has several states in r²SCAN, and a calculation can end in one that is up to 0.1 eV per atom above the lowest.", "A partly filled 5f shell has several states in r²SCAN, and a calculation can end in one that is up to 0.1 eV per atom above the lowest, with another gap and another ranking of the magnetic orders.", "r²SCAN puts the filled 5f levels of protactinium too high and the empty ones too low, which can close a gap.", "r²SCAN+rVV10 can give a metal moments that are too large, or that the real one lacks, and can choose the wrong order."], "caution": "Some of these results are doubtful; see the notes after them.", "values": {"band_gap_eV": 0.0}, "structure": {"cell": {"a": 7.535, "b": 4.323, "c": 8.723, "beta": 106.64}, "sites": [["Cs", "1a", 0, 0, 0], ["Cs", "1e", 0.5, 0.5, 0], ["Ce", "1f", 0, 0.5, 0.5], ["Pa", "1g", 0.5, 0, 0.5], ["Se", "2m", 0.2382, 0, 0.6932], ["Se", "2n", 0.2762, 0.5, 0.3083]], "relaxed_in": "r²SCAN+rVV10", "starting_structure": "a calculated one from the Alexandria database"}, "ground_state": {"method": "r²SCAN+rVV10", "program": "dft", "energy_above_hull_meV_per_atom": 14, "band_gap_eV": 0.0, "band_gap_with_spin_orbit_eV": 0.0, "magnetic_order": "antiferromagnetic"}, "notes_on_the_results": {"notes": ["HSE06's state is the lower of two that were found with the d or f orbitals filled differently, by 12 meV per atom.", "The remaining notes are on the crystal's structure and ground state.", "The ground state's moments on protactinium are the spins alone, without the orbital moments that spin–orbit coupling brings. The real moments on protactinium, and their order, may be quite different, or they may vanish.", "Spin–orbit coupling takes the ground state's density of states at the Fermi level from 0.50 to 0.63 per eV per atom."]}, "run_times": {"this_property": ["HSE06 single point with band energies, 2 runs (16 atoms, 30 k-points, bands at 10 k-points, spin-polarised): 40 to 95 min each on 32 vCPUs (Intel Xeon).", "PBEsol+U single point, 3 runs (16 atoms, 6 k-points, spin-polarised): 57 s to 8.9 min each on 4 vCPUs (Intel Xeon), summing to 13 min.", "PBEsol+U search for the lowest filling of the orbitals (16 atoms, 6 k-points, spin-polarised, light settings): 6.3 min on 4 vCPUs (Intel Xeon).", "Together these used 73 vCPU-hours."]}}